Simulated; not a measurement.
{"formula": "AgIrTeO6", "space_group": "P-31c", "property": "band gap", "method": {"name": "HSE06, without phonons or spin–orbit coupling", "program": "dft", "known_error": "In our one test on a magnet of a 4d or 5d metal HSE06's gap was about 2 eV wider than the measured one, and in 44 magnetic insulators of 3d metals it missed by 0.7 eV on average."}, "notes": ["HSE06's band edges were sought on its k-mesh, at points where the ground state's bands lie at or near their edges, and where its own levels pointed to a narrower gap. So a place that symmetry doesn't fix is usually taken from those bands, and is only rough.", "HSE06 with spin–orbit coupling isn't set up here for magnets.", "Spin–orbit coupling, which is left out, may change this gap.", "An atomic sphere holds only a third to three quarters of a 4d or 5d ion's spin.", "Coordinates of k are in the reciprocal axes of the conventional cell.", "The remaining notes are on the crystal's structure and ground state.", "The magnetic orders were compared without spin–orbit coupling, which is strong on Ir, and can change which is lowest.", "r²SCAN can choose the wrong magnetic order, or give one to a crystal that really has none."], "caution": "Some of these results are doubtful; see the notes after them.", "structure": {"cell": {"a": 5.224, "c": 9.811}, "sites": [["Ag", "2b", 0, 0, 0], ["Ir", "2c", "1/3", "2/3", 0.25], ["Te", "2d", "2/3", "1/3", 0.25], ["O", "12i", -0.0008, 0.3734, 0.1404]], "relaxed_in": "r²SCAN", "starting_structure": "a calculated one from the Alexandria database"}, "values": {"band_gap_eV": 0.92, "gap_type": "indirect", "valence_top_at": "near k = (0.67, −0.33, 0.27)", "conduction_bottom_at": "M", "least_direct_gap_eV": 0.96, "least_direct_gap_at": "M", "band_gap_with_spin_orbit_eV": null, "sizes_of_the_largest_moments_within_atomic_spheres_μB": {"Ir": 0.82, "O": 0.1}}, "ground_state": {"method": "r²SCAN", "program": "dft", "energy_above_hull_meV_per_atom": 22, "band_gap_eV": 0.07, "band_gap_with_spin_orbit_eV": 0.0, "magnetic_order": "antiferromagnetic", "kind_of_order_is_decided_in_this_method": false}, "notes_on_the_results": {"notes": ["HSE06 can hold up moments and open a false gap in a compound of a 4d or 5d metal that is really a metal, as many ruthenates and molybdates are.", "The remaining notes are on the crystal's structure and ground state.", "The magnetic order is undecided, since the states that were compared may fill their orbitals differently."]}, "run_times": {"this_property": ["HSE06 single point with band energies, 2 runs (18 atoms, 32 k-points, spin-polarised): 1.8 min (bands at 4 k-points) and 2.6 min (bands at 5 k-points) on 16 vCPUs (AMD EPYC).", "PBEsol+U single point, 6 runs (18 atoms, 12 k-points, spin-polarised): 12 to 17 s each on 4 vCPUs (AMD EPYC), summing to 93 s.", "PBEsol+U search for the lowest filling of the orbitals (18 atoms, 12 k-points, spin-polarised, light settings): 47 s on 4 vCPUs (AMD EPYC).", "HSE06 single point with band energies (18 atoms, 32 k-points, bands at 4 k-points, spin-polarised): 3.6 min on 16 vCPUs (AMD EPYC).", "Together these used 2.3 vCPU-hours."]}}